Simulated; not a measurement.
{"material": "amorphous Hf₅₅Al₂₅Si₁₃Ti₇ oxide", "family": "amorphous high-κ oxides", "design": {"base": "Hf", "second": "Al", "second_percent": 25, "third": "Si", "third_percent": 13, "fourth": "Ti", "fourth_percent": 7, "nitrogen": 0}, "nominal_atomic_percent": {"Al": 8.7, "Hf": 19.13, "O": 65.22, "Si": 4.52, "Ti": 2.43}, "method": "One cell of this glass, which learned potentials quenched from the melt and DFT then relaxed. One cell's values scatter about the glass's. Springs kept the hot anions from pairing. So fast a quench leaves more disorder than a real glass has, and the composition may really crystallise or unmix. VASP then calculated the cells in r²SCAN+rVV10 at one k-point, without spin. A cell counts as relaxed if no force is over 0.15 eV/Å. A learned potential proposes how the ions follow a strain or a field, and directions in which it slides are pinned. That can leave one cell's modulus a fifth too high. The moduli are Voigt's averages, an upper bound. Neighbours are counted within 1.32 times the cation's usual distance to its three nearest anions, and their means are over the cations. The mean bond length averages each kind of bond's median. The formation energy is from the elements' crystals and molecules, whose runs had their own cutoff and k-meshes, with no correction. The electrons' responses are plain r²SCAN's. The spectrum is of independent electrons on a finer mesh, with the empty bands raised by HSE06's shift. Tauc's line is fitted where α is 30,000 to 200,000 per cm, and no gap is given where it ends well below the cells' lowest transitions. The index is at 633 nm, from ε∞ in a finite field, with that spectrum's dispersion.", "check_against_measurements": {"summary": "Against measurements on dense films and bulk glasses of oxides and oxynitrides, this method's mean error, and its root-mean-square error in a change, were: density 1% low and 5% (45 cases); Young's modulus 18% low and 21% (29 cases); index 1% high and 3% (34 cases); dielectric constant κ 3% low and 37% (76 cases); Tauc gap 13% low and 23% (31 cases, and 1 with no value). Over amorphous materials of all sorts, they were 1% high and 2% for 50 bond lengths, and 1% high and 13% for 53 coordination numbers. No formation energy or thermal conductivity was compared.", "properties": {"density": {"bar": "met", "least_change_taken_as_resolved": "12%"}, "Young's modulus": {"bar": "missed, with an error in a change of 21% (23% among films), against a bar of 11% and 64% for predicting no change", "least_change_taken_as_resolved": "26%"}, "refractive index": {"bar": "missed, with an error in a change of 4.1% among films, against a bar of 3.5% and 19% for predicting no change", "least_change_taken_as_resolved": "7%"}, "dielectric constant κ": {"bar": "missed, with an error in a change of 37% (45% among films), against a bar of 15% and 90% for predicting no change", "least_change_taken_as_resolved": "57%"}, "Tauc gap": {"bar": "missed, with an error in a change of 23%, against a bar of 9% and 39% for predicting no change", "least_change_taken_as_resolved": "26%"}, "mean bond length": {"bar": "missed, with an error in a change of 2.7% among films, against a bar of 2% and 22% for predicting no change", "least_change_taken_as_resolved": "4%"}, "mean coordination number": {"bar": "missed, with an error in a change of 13% (15% among films), against a bar of 10% and 69% for predicting no change", "least_change_taken_as_resolved": "17%"}}}, "atoms_in_the_cell": {"Al": 10, "Hf": 19, "O": 67, "Si": 4, "Ti": 3}, "density_g_per_cm3": 6.727, "youngs_modulus_gpa": 133.758, "mean_coordination": 5.5, "mean_bond_length_angstrom": 1.984, "formation_energy_ev_per_atom": -3.445, "static_dielectric_constant": 13.555, "refractive_index": 1.95, "tauc_gap_ev": 4.327, "bulk_modulus_gpa": 120.908, "shear_modulus_gpa": 50.835, "electronic_dielectric_constant": 3.699, "hse06_gap_between_levels_at_gamma_ev": 4.603, "failures": [], "structure_from_the_learned_potential": {"cubic_cell_side_angstrom": 10.734, "positions_angstrom": {"Al": [[3.966, 0.037, 1.853], [5.476, 8.657, 10.654], [7.157, 10.697, 0.676], [0.174, 9.344, 4.483], [8.629, 5.066, 10.611], [5.992, 5.72, 1.525], [8.35, 9.841, 3.847], [4.734, 10.636, 7.915], [8.827, 8.646, 6.783], [6.87, 6.972, 4.707]], "Hf": [[2.404, 5.174, 7.101], [4.72, 7.697, 7.402], [10.487, 1.827, 3.0], [10.525, 7.082, 9.637], [4.575, 2.978, 0.698], [1.103, 4.479, 1.097], [2.561, 9.631, 10.069], [2.183, 2.043, 7.741], [10.199, 2.694, 6.766], [2.334, 3.082, 4.198], [7.885, 7.991, 1.442], [8.374, 4.046, 4.524], [3.558, 9.008, 4.829], [5.585, 1.358, 3.881], [10.196, 1.322, 9.641], [0.398, 6.126, 3.998], [5.359, 3.645, 6.193], [7.306, 2.285, 8.867], [7.746, 5.659, 7.377]], "O": [[4.182, 5.171, 5.778], [5.909, 7.453, 1.146], [1.728, 9.631, 5.275], [1.953, 9.062, 8.31], [5.806, 6.074, 3.301], [8.236, 0.809, 10.083], [4.702, 5.166, 0.254], [6.636, 3.882, 7.782], [3.278, 0.574, 8.521], [5.586, 2.228, 9.958], [7.718, 8.111, 3.607], [3.764, 6.139, 8.515], [6.929, 1.489, 1.709], [4.869, 9.208, 8.978], [7.893, 3.439, 10.728], [9.687, 2.477, 4.782], [5.991, 1.054, 7.351], [3.192, 0.846, 0.376], [4.448, 1.756, 2.31], [5.249, 7.57, 5.314], [1.244, 8.135, 0.034], [5.316, 10.217, 0.84], [0.996, 3.835, 7.61], [4.213, 2.263, 5.026], [10.063, 8.322, 8.011], [1.348, 6.145, 2.155], [0.171, 2.179, 0.93], [2.872, 7.365, 6.364], [0.231, 7.55, 5.434], [9.504, 7.716, 0.413], [0.685, 3.872, 3.066], [8.323, 1.527, 6.982], [8.066, 7.216, 6.132], [3.647, 3.427, 7.483], [0.403, 8.265, 3.042], [1.463, 2.205, 5.819], [4.463, 10.341, 3.606], [4.46, 9.654, 6.507], [2.552, 3.059, 0.947], [7.1, 0.15, 4.856], [10.348, 5.138, 0.032], [1.434, 2.395, 9.618], [1.691, 1.506, 3.174], [2.197, 5.509, 10.467], [7.495, 9.693, 7.251], [3.115, 7.474, 3.481], [8.697, 3.181, 2.545], [3.561, 4.507, 3.22], [8.753, 5.946, 9.082], [10.056, 10.674, 3.433], [6.259, 6.774, 8.052], [6.675, 2.815, 4.744], [7.979, 9.985, 2.089], [2.736, 9.497, 1.649], [0.96, 0.142, 10.555], [3.791, 7.72, 10.584], [9.362, 9.544, 5.376], [6.114, 3.862, 1.83], [9.263, 5.65, 3.805], [9.321, 2.906, 8.759], [6.82, 5.194, 5.465], [1.639, 5.007, 5.179], [7.224, 9.084, 10.549], [0.21, 1.036, 7.828], [7.738, 5.816, 1.162], [9.152, 4.41, 6.379], [1.062, 6.469, 7.987]], "Si": [[1.747, 1.655, 0.32], [3.622, 6.145, 10.15], [7.476, 2.989, 1.518], [7.315, 0.358, 6.513]], "Ti": [[4.131, 5.981, 4.05], [1.732, 7.989, 1.858], [1.189, 8.041, 7.015]]}}, "structure_relaxed_by_dft": {"cubic_cell_side_angstrom": 10.719, "positions_angstrom": {"Al": [[3.961, 0.042, 1.858], [5.483, 8.65, 10.638], [7.14, 10.687, 0.687], [0.176, 9.33, 4.481], [8.611, 5.066, 10.602], [5.966, 5.715, 1.529], [8.34, 9.816, 3.849], [4.723, 10.633, 7.908], [8.812, 8.628, 6.795], [6.852, 6.96, 4.707]], "Hf": [[2.414, 5.157, 7.079], [4.698, 7.7, 7.396], [10.47, 1.83, 2.995], [10.54, 7.034, 9.63], [4.55, 2.978, 0.699], [1.099, 4.472, 1.101], [2.593, 9.629, 10.049], [2.17, 2.031, 7.721], [10.184, 2.691, 6.747], [2.363, 3.062, 4.181], [7.881, 7.974, 1.444], [8.361, 4.047, 4.522], [3.567, 9.004, 4.811], [5.623, 1.363, 3.831], [10.175, 1.308, 9.625], [0.414, 6.122, 3.985], [5.356, 3.626, 6.182], [7.295, 2.287, 8.857], [7.724, 5.653, 7.38]], "O": [[4.181, 5.154, 5.762], [5.898, 7.448, 1.151], [1.742, 9.635, 5.242], [1.991, 9.013, 8.299], [5.783, 6.069, 3.303], [8.206, 0.817, 10.094], [4.674, 5.166, 0.263], [6.63, 3.882, 7.774], [3.26, 0.562, 8.525], [5.578, 2.219, 9.958], [7.709, 8.087, 3.606], [3.756, 6.122, 8.499], [6.907, 1.492, 1.752], [4.867, 9.218, 8.979], [7.863, 3.442, 10.706], [9.675, 2.479, 4.77], [5.971, 1.068, 7.33], [3.189, 0.849, 0.38], [4.42, 1.769, 2.307], [5.237, 7.569, 5.32], [1.251, 8.135, 0.023], [5.308, 10.211, 0.835], [0.999, 3.822, 7.587], [4.226, 2.278, 4.98], [10.058, 8.295, 8.012], [1.339, 6.151, 2.141], [0.161, 2.167, 0.924], [2.871, 7.346, 6.349], [0.25, 7.545, 5.422], [9.511, 7.671, 0.424], [0.691, 3.865, 3.064], [8.313, 1.526, 6.983], [8.05, 7.202, 6.131], [3.648, 3.407, 7.46], [0.373, 8.251, 3.037], [1.469, 2.206, 5.789], [4.484, 10.336, 3.596], [4.449, 9.653, 6.5], [2.539, 3.063, 0.931], [7.094, 0.143, 4.854], [10.328, 5.106, 0.031], [1.429, 2.387, 9.593], [1.696, 1.503, 3.139], [2.163, 5.526, 10.439], [7.483, 9.683, 7.257], [3.091, 7.463, 3.493], [8.686, 3.192, 2.535], [3.548, 4.513, 3.169], [8.741, 5.937, 9.071], [10.046, 10.66, 3.437], [6.236, 6.775, 8.058], [6.689, 2.796, 4.757], [7.963, 9.972, 2.097], [2.74, 9.479, 1.65], [0.967, 0.132, 10.528], [3.789, 7.722, 10.56], [9.349, 9.516, 5.378], [6.093, 3.859, 1.84], [9.262, 5.651, 3.806], [9.314, 2.894, 8.755], [6.804, 5.187, 5.453], [1.666, 5.001, 5.155], [7.231, 9.075, 10.541], [0.217, 1.032, 7.806], [7.716, 5.802, 1.173], [9.122, 4.398, 6.381], [1.063, 6.44, 7.965]], "Si": [[1.737, 1.647, 0.318], [3.604, 6.145, 10.132], [7.457, 2.994, 1.517], [7.301, 0.359, 6.507]], "Ti": [[4.106, 5.969, 4.045], [1.696, 7.997, 1.839], [1.187, 8.019, 7.009]]}}, "run_times": ["melt and quench on the learned potential PET-MAD-S 1.6 (with VASP's single points, to correct its pressure), 6 runs (98 to 103 atoms): 6,176 to 6,814 s each on 4 vCPUs (AMD EPYC).", "r²SCAN+rVV10 relaxation in VASP, 6 runs (98 to 103 atoms): 300 to 1,279 s each on 16 vCPUs (AMD EPYC, Intel Xeon).", "r²SCAN response to a field in VASP, 4 runs (98 to 103 atoms): 1,317 to 3,556 s each on 16 vCPUs (AMD EPYC).", "r²SCAN+rVV10 force constants in VASP, 4 runs (98 to 103 atoms): 491 to 1,099 s each on 16 vCPUs (AMD EPYC, Intel Xeon).", "r²SCAN+rVV10 elastic constants in VASP, 6 runs (98 to 103 atoms): 1,276 to 3,622 s each on 16 vCPUs (AMD EPYC, Intel Xeon).", "HSE06 levels in VASP, 4 runs (98 to 103 atoms): 130 to 322 s each on 16 vCPUs (AMD EPYC, Intel Xeon).", "r²SCAN optical spectrum in VASP, 4 runs (98 to 103 atoms): 490 to 988 s each on 16 vCPUs (AMD EPYC, Intel Xeon)."]}